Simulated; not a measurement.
{"formula": "Cr6CN2", "space_group": "P-31m", "property": "dilute substitutional solute", "of": {"solute": "Cu"}, "method": {"name": "r²SCAN supercell, relaxed in a fixed cell and corrected for its strain", "program": "dft", "known_error": "In pure non-magnetic metals, plain r²SCAN missed 22 measured heats of solution by 0.13 eV on average and up to 0.5, 32 changes of volume by 0.6 Å³ and up to 3.8, with transition metals' the worst, and 18 bindings with a vacancy by 0.07 eV and up to 0.2, and all three heats at saturation were 0.3 to 0.7 eV too high; no compound was checked; no magnet was checked in this functional."}, "notes": ["One atom of Cu took the place of one of Cr or C or N in an antiferromagnetic supercell of 72 atoms that repeats every 9.7 Å, and the atoms were relaxed in the fixed cell. Each of four unlike sites was calculated.", "The remaining notes are on the crystal's structure and ground state.", "r²SCAN can give a metal moments that are too large, or that the real one lacks, and can choose the wrong order.", "r²SCAN puts the magnetic metals Cr, Fe and Co too low in energy beside many of their compounds, so this crystal's energy above the hull may be too high."], "caution": "Some of these results are doubtful; see the notes after them.", "structure": {"cell": {"a": 4.874, "c": 4.533}, "sites": [["Cr", "6k", 0.338, 0, 0.2461], ["C", "1a", 0, 0, 0], ["N", "2d", "1/3", "2/3", 0.5]], "relaxed_in": "r²SCAN", "starting_structure": "a calculated one, made by putting other elements into a structure from the Materials Project or the Crystallography Open Database and relaxing it with the learned potential PET-OMat"}, "values": {"replaces": "Cr", "heat_of_solution_from_its_element_eV": 1.14, "chemical_potential_of_the_replaced_atom_for_that_heat_from_its_element_eV": 0.0, "heat_of_solution_at_saturation_eV": 1.14, "change_of_volume_Å3_per_solute_atom": 0.8}, "ground_state": {"method": "r²SCAN", "program": "dft", "energy_above_hull_meV_per_atom": 93, "magnetic_order": "antiferromagnetic"}, "notes_on_the_results": {"notes": ["Its heat of solution on Cr is 1.14 eV, counted from fcc Cu (space group Fm-3m). By these energies the host lies above a mixture of other phases, and so can't grow in equilibrium. The conditions that those would set stand in for its growth, with a chemical potential, counted from the element at 0 K, of 0.00 eV for Cr. The heat would be 1.46 eV on Cr, 3.54 eV on C and 3.63 eV on N. None of the compounds of Cu that were calculated would form first in that growth, so the heat at saturation is the same. The higher the heat at saturation, the less dissolves. The host lies 93 meV per atom above its competing phases of other formulas, and is taken as level with them for the chemical potentials, which is a convention: setting them by the host and some of those phases could move a heat by many times that much.", "With the Cu on Cr, relaxing moves the nearest atoms: 2 N by 0.04 Å outwards; 1 C by 0.03 Å inwards. The Cu ends 0.27 Å off the site, and as nearest neighbours has 1 C at 1.96 Å and 2 N at 2.09 Å. By the cell's stress and the host's bulk modulus, each atom of Cu would swell the crystal by 0.8 Å³, or 7% of a mean atom's volume. The Cu itself has next to no moment. The cell has a net moment of 2.06 μB.", "On Cr the Cu would change the volume by +0.9 Å³, and has 1 C at 1.95 Å and 2 N at 2.10 Å. On C it would change the volume by +12.7 Å³, ends 0.83 Å off the site, and has 6 Cr at 2.15 to 2.54 Å. On N it would change the volume by +14.1 Å³, ends 0.60 Å off the site, and has 6 Cr at 2.19 to 2.47 Å and 2 N at 2.63 Å.", "No site between the atoms was calculated. Each cell was relaxed again after the Cu had been pushed 0.3 Å off its place, so that no symmetry could hold it. That lowered the cell's energy by 0.42 eV for the lone Cu on C, and the results above are for that form. A lower form may still have been missed. Zero-point motion and the entropy of vibrations are left out.", "The remaining notes are on the crystal's structure and ground state.", "A non-collinear magnetic order, of which none was calculated, is likely to be lower.", "In its magnetic order, a distortion strains the crystal by up to 1.0% and shifts atoms by up to 0.10 Å, which is averaged out in the structure that is given."]}, "run_times": {"this_property": ["Choice of a supercell: 2 s on 16 vCPUs (Intel Xeon).", "r²SCAN single point, 18 runs (spin-polarised): from 32 s (18 atoms, 768 k-points) to 16 min (72 atoms, 192 k-points) on 16 vCPUs, summing to 71 min.", "r²SCAN relaxation in a fixed cell, 13 runs (72 atoms, 3×3×3 k-mesh, spin-polarised): from 1.9 min (8 steps) to 8.6 min (7 steps) on 16 vCPUs, summing to 60 min.", "Together these used 35 vCPU-hours.", "Its runs, timed or not, include those on the perfect crystal, but not any shared ones behind its elements' energies and its competing phases."]}}